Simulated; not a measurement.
{"formula": "NaTl4Np3O12", "space_group": "Im-3m", "property": "magnetic ground state among collinear orders", "method": {"name": "r²SCAN", "program": "dft", "known_error": "On compounds of Ce, Yb and the actinides in our tests, it told rightly whether a magnet has a net moment or is an antiferromagnet in 29 of 41, and gave moments to 30 of 43 that have no magnetic order."}, "notes": ["The moments are spins alone, and a site's is that within a sphere whose radius is about 0.4 of its atom's shortest bond.", "The values with spin–orbit coupling rest on a further run, with no atom moved and the spins started along c. All the others leave it out. A small change in an actinide's spin doesn't show that the coupling matters little.", "A partly filled 5f shell has several states in r²SCAN, and a calculation can end in one that is up to 0.1 eV per atom above the lowest, with another gap and another ranking of the magnetic orders.", "The moments on neptunium are the spins alone, without the orbital moment, which opposes the spin and is usually as large or larger. The real moments on neptunium, and their order, may be quite different, or they may vanish.", "r²SCAN can give a metal moments that are too large, or that the real one lacks, and can choose the wrong order."], "caution": "Some of these results are doubtful; see the notes after them.", "structure": {"cell": {"a": 8.638}, "sites": [["Na", "2a", 0, 0, 0], ["Tl", "8c", 0.25, 0.25, 0.25], ["Np", "6b", 0, 0.5, 0.5], ["O", "12d", 0.25, 0, 0.5], ["O", "12e", 0.2841, 0, 0]], "relaxed_in": "r²SCAN", "starting_structure": "a calculated one from the Alexandria database"}, "values": {"magnetic_order": "antiferromagnetic", "kind_of_order_is_decided_in_this_method": false, "net_moment_μB_per_formula_unit": 0.0, "site_moments_μB": {"Np": [0.62, -0.62]}, "with_spin_orbit": {"sizes_of_spin_moments_μB": {"Np": 0.56}}, "without_it_on_the_same_k_points": {"sizes_of_spin_moments_μB": {"Np": 0.62}}, "list_of_orders": [{"order": "the ground state's order (spins opposed in all of the Np–Np pairs at 4.32 Å)", "energy_meV_per_magnetic_atom": -2.1}, {"order": "parallel spins", "energy_meV_per_magnetic_atom": 0}, {"order": "spins opposed in 2/3 of the Np–Np pairs at 4.32 Å", "energy_meV_per_magnetic_atom": 0.2}, {"order": "spins opposed in 1/3 of the Np–Np pairs at 4.32 Å", "energy_meV_per_magnetic_atom": 2.6}]}, "ground_state": {"method": "r²SCAN", "program": "dft", "energy_above_hull_meV_per_atom": 16}, "notes_on_the_results": {"notes": ["By their coarse meshes of k-points, the list's energies can be several meV off.", "The magnetic order is undecided, since the lowest states are too close to rank with confidence. One of them has a net moment of 2.0 μB per formula unit, and the values are for another. Spins are opposed in all of the Np–Np pairs at 4.32 Å and in none at 6.11 Å. The spins form alternating (111) layers, 2.5 Å apart. The pairs that O bridges at over 140° are Np–O–Np at 4.32 Å (180°), all opposed.", "This is the lowest state found from 13 collinear starts. The list's distances and energies, per Np, are from rougher runs with fewer k-points, on the structure relaxed from parallel spins. With the full k-points, and relaxed only where that promised a gain, this state lies 2.1 meV per Np below parallel spins. Relaxing this order promised next to no gain, so its structure is the one to which the parallel start relaxed. The list leaves out the state without moments, which lies at +297.", "The ground state's Fermi level lies less than 0.1 eV above a gap of about 0.4 eV, with 4 electrons between them for every 40 atoms, and less than 0.1 eV below a gap of about 1.2 eV, with 2 holes between them for every 40 atoms. r²SCAN puts the filled 5f levels of neptunium too high and the empty ones too low, which can close a gap. Such salts are usually insulators, so the real crystal may well have a gap."]}}